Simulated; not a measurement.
{"formula": "RbNpMoO6", "space_group": "C2/m", "property": "relaxed structure and formation energy", "method": {"name": "r²SCAN", "program": "dft", "known_error": "On compounds of Pa to Cm in our tests, with or without rVV10, it missed over 50 measured formation enthalpies by 0.07 to 0.08 eV per atom and 147 volumes by 2.2% on average."}, "notes": ["A learned potential took the relaxation's first steps, and DFT finished it. No distortion of lower symmetry was looked for, except any that an order of spins or orbitals brings, so the crystal may be unstable against one.", "The values with spin–orbit coupling rest on a further run, with no atom moved and the spins started along c. All the others leave it out. With Pa to Cm we haven't tested the coupling's effect on the formation energy against measurement, and it can differ much between functionals and between programs.", "The hull is built from a list of measured and predicted phases of these elements, in the same method. Most of those were relaxed by a learned potential and then loosely by DFT, which in a few left the potential's cell as it was.", "In our tests the cohesive energies of 22 transition metals missed by 0.4 eV per atom on average, and a compound carries its elements' errors in proportion.", "In our tests the cohesive energies of Th to Cm missed by up to 1 eV per atom.", "The states at the Fermi level are averaged over about 0.1 eV.", "A label such as Np1 counts that element's sites, in the structure's order.", "The formation energy is relative to bcc Rb, α-Np, bcc Mo and O₂ molecules.", "Our list of phases has no other structure of this formula, so none was compared.", "A partly filled 5f shell has several states in r²SCAN, and a calculation can end in one that is up to 0.1 eV per atom above the lowest, with another gap and another ranking of the magnetic orders. An order of the 5f electrons can distort a crystal far more here than it really does: in our tests it strained a cubic one by 3.5%.", "The moments on neptunium are the spins alone, without the orbital moment, which opposes the spin and is usually as large or larger. The real moments on neptunium, and their order, may be quite different, or they may vanish.", "Neptunium has no stable isotope, so this crystal is radioactive.", "Without a U, r²SCAN can turn an insulating oxide or halide with moments into a metal.", "r²SCAN can give a metal moments that are too large, or that the real one lacks, and can choose the wrong order."], "caution": "Some of these results are doubtful; see the notes after them.", "structure": {"cell": {"a": 13.109, "b": 7.398, "c": 7.798, "beta": 126.15}, "sites": [["Rb", "4i", 0.4082, 0, 0.6486], ["Np", "2a", 0, 0, 0], ["Np", "2c", 0, 0, 0.5], ["Mo", "4e", 0.25, 0.25, 0], ["O", "4i", 0.0793, 0, 0.3538], ["O", "4i", 0.2926, 0, 0.0325], ["O", "8j", 0.1232, 0.2157, 0.7065], ["O", "8j", 0.1276, 0.2005, 0.0592]], "relaxed_in": "r²SCAN", "before_relaxation": {"source": "a calculated one from the Alexandria database", "space_group": "Imma", "cell": {"a": 7.388, "b": 7.837, "c": 10.808}, "sites": [["Rb", "4e", 0, 0.25, 0.6291], ["Np", "4a", 0, 0, 0], ["Mo", "4c", 0.25, 0.25, 0.25], ["O", "4e", 0, 0.25, 0.3036], ["O", "4e", 0, 0.25, 0.9265], ["O", "16j", 0.196, 0.0656, 0.1258]]}}, "values": {"formation_energy_eV_per_atom": -2.561, "energy_above_hull_meV_per_atom": 100, "cohesive_energy_eV_per_atom": 5.65, "band_gap_eV": 0.0, "states_at_fermi_level_per_eV_per_atom": 0.13, "unenhanced_sommerfeld_coefficient_mJ_per_K2_per_mol_of_atoms": 0.3, "density_g_per_cm3": 5.6, "volume_Å3_per_atom": 16.96, "magnetic_order": "ferromagnetic", "kind_of_order_is_decided_in_this_method": false, "net_moment_μB_per_formula_unit": 2.0, "formation_energy_with_spin_orbit_eV_per_atom": -2.585, "band_gap_with_spin_orbit_eV": 0.0, "states_at_fermi_level_with_spin_orbit_per_eV_per_atom": 0.15, "dimensions_of_bonding": 3, "is_polar": false, "nearest_neighbours_Å": {"Mo–O": 1.89, "Np–O": 1.94, "Rb–O": 3.17}, "neighbours": {"Rb": "12 O at 3.17 to 3.70 Å [4 more O at 4.07 to 4.11 Å]", "Np1": "6 O (4 at 2.07 and 2 at 2.30 Å) [NpO₆ octahedron, uneven bonds]", "Np2": "6 O (2 at 1.94 and 4 at 2.16 Å) [NpO₆ octahedron, uneven bonds, angles 85 to 95°]", "Mo": "6 O (2 at 1.89, 2 at 1.91 and 2 at 1.95 Å) [MoO₆ octahedron]", "O1": "2 Np at 1.94 and 2.30 Å (133° apart) and 3 Rb (1 at 3.49 and 2 at 3.70 Å)", "O2": "2 Mo at 1.91 Å (152° apart) and 1 Rb at 3.17 Å", "O3 and O4": "1 Mo at 1.89 to 1.95 Å, 1 Np at 2.07 to 2.16 Å and 2 Rb at 3.30 to 3.55 Å"}, "shortest_distances_of_other_pairs_Å": {"Mo–Mo": 3.7, "Np–Mo": 3.76, "Np–Np": 3.9}, "lowest_mixture_of_other_formulas": [{"formula": "Rb2Mo2O7", "space_group": "P-1", "share_of_atoms": 0.611, "formation_energy_eV_per_atom": -2.245, "structure_is_by_analogy": true}, {"formula": "Np2O5", "space_group": "C2/c", "share_of_atoms": 0.389, "formation_energy_eV_per_atom": -3.315, "structure_is_from": "the Materials Project"}], "energy_above_that_mixture_meV_per_atom": 100}, "notes_on_the_results": {"notes": ["The crystal's relaxation moved far from the starting structure.", "The crystal's relaxation began in space group Imma with 18 atoms in the primitive cell, and didn't keep that symmetry.", "Through its 6 O, each Np shares corners with 2 Np (Np–O–Np 133°) and 4 Mo. Through its 6 O, Mo shares corners with 4 Np and 2 Mo (Mo–O–Mo 152°). That count leaves out Rb.", "The Rb₂Mo₂O₇ in the mixture lies 6 meV per atom below a measured form, which is in space group Ama2 (COD 2015445).", "The magnetic order is undecided, since an order that lay near or below parallel spins in rougher runs has no final run on this structure.", "Its electrons could fill whole bands, but these overlap the next by at least 0.86 eV. r²SCAN puts the filled 5f levels of neptunium too high and the empty ones too low, which can close a gap, and then makes its magnetic order unreliable."]}, "run_times": {"relaxation_and_ground_state": ["The learned potential PET-OMat, first guess at the structure, which DFT may not use (18 atoms): 10 s on 4 vCPUs (AMD EPYC).", "r²SCAN single point, 2 runs (18 atoms): 31 s (108 k-points, light settings) and 55 s (45 k-points, spin-polarised) on 4 vCPUs (Intel Xeon).", "r²SCAN single point, 28 runs (spin-polarised): from 22 s (18 atoms, 108 k-points, light settings) to 7.6 min (18 atoms, 300 k-points) on 16 vCPUs, summing to 67 min.", "r²SCAN relaxation, 7 runs (spin-polarised): from 42 s (18 atoms, 5×5×5 k-mesh, 2 steps) to 94 min (36 atoms, 72 k-points, 30 steps) on 16 vCPUs, summing to 2.0 h.", "r²SCAN single point with band energies, 3 runs (18 atoms, 300 k-points, spin-polarised): from 3.7 min (bands at 18 k-points) to 4.9 min (bands at 239 k-points) on 16 vCPUs (Intel Xeon), summing to 13 min.", "r²SCAN single point with density of states (18 atoms, 4×4×4 k-mesh, 8×8×8 k-mesh for the density of states, spin-polarised): 2.6 min on 16 vCPUs (Intel Xeon).", "r²SCAN+SOC single point with density of states (18 atoms, 4×4×4 k-mesh, 8×8×8 k-mesh for the density of states): 6.6 min on 16 vCPUs (Intel Xeon).", "Together these used 55 vCPU-hours."]}}